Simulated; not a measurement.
{"formula": "Pa2OF8", "space_group": "C2/m", "property": "Bader charges", "method": {"name": "r²SCAN, with Bader's analysis of the density", "program": "our DFT code", "known_error": "In our tests on over 100 crystals, our DFT code's and VASP's mean charges of an element differed by 0.01 e in the median, and by about 0.3 e at most, in perchlorates, where our DFT code's match a calculation with all the electrons."}, "notes": ["Sites are numbered by element in the order of the structure's list, and are given only where an element's atoms differ by 0.05 e or more.", "A Bader charge is not an oxidation state: in a salt it's usually smaller, and in an alloy it also counts how the atoms share the space.", "Our own script averages the atoms' charges, and gives any maximum of the density on a bond between two like atoms of a non-metal or metalloid to those atoms.", "The values leave out spin–orbit coupling.", "The remaining notes are on the crystal's structure and ground state.", "Few compounds of Pa have been made, so a missing competing phase is likelier than usual.", "Where empty 5f levels set the gap, that in r²SCAN can be far narrower than a hybrid functional's, and we haven't tested it against measurement.", "With spin–orbit coupling a gap in r²SCAN is usually too narrow, so it needn't be nearer the real one than the gap without."], "values": {"mean_charges_e": {"Pa": 3.27, "O": -1.07, "F": -0.68}, "charges_of_unlike_sites_e": {"F1": -0.71, "F2": -0.61, "F3": -0.71}, "mean_basin_volumes_Å3": {"Pa": 14.8, "O": 15.4, "F": 14.8}}, "structure": {"cell": {"a": 9.861, "b": 7.646, "c": 4.488, "beta": 92.43}, "sites": [["Pa", "4i", 0.2097, 0, 0.0524], ["O", "2a", 0, 0, 0], ["F", "4i", 0.1626, 0, 0.5455], ["F", "4i", 0.3968, 0, 0.2524], ["F", "8j", 0.1712, 0.2781, 0.1933]], "relaxed_in": "r²SCAN", "starting_structure": "a calculated one from the Alexandria database"}, "ground_state": {"method": "r²SCAN", "program": "our DFT code", "energy_above_hull_meV_per_atom": 24, "magnetic_order": "none"}, "notes_on_the_results": {"notes": ["The basins leave out 3% of the cell, where the density is under 0.001 electrons per bohr³."]}, "run_times": {"this_property": ["Our DFT code, r²SCAN single point with Bader charges (11 atoms, 224 k-points): 46 s on 4 vCPUs (Intel Xeon)."]}}